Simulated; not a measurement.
{"formula": "AgS4", "space_group": "C2/m", "property": "orbital make-up of the electronic states", "method": {"name": "r²SCAN+rVV10, with Löwdin's projections of the states", "program": "our DFT code", "known_error": "In our tests on 61 crystals, our DFT code and VASP agreed within 0.05 eV on a centre and 1 point on a share nine times in ten, but another choice of orbitals often changes a share by 10 to 60% of itself, and typically moves a centre by 0.1 eV, or by 0.3 for an early metal's d and 0.7 for a metal's p."}, "notes": ["Our DFT code projects the states on free atoms' orbitals, made orthogonal by Löwdin's method, and our own script averages over energy, so counts and shares are approximate.", "A shell's centre is the mean energy of the middle 80% of its filled states, over all its element's atoms, and its marks are the means around their 10% and 90% points. Its count includes its share of the bonds, so a formally empty shell has one too.", "Energies are from the Fermi level, and states are counted down to −12 eV, or −17 for S 3p. A shell may have gaps between its marks, so its centre is a mean and needn't be a level. Weight in a distant band can pull a mark far out, and the centre too.", "Densities of states are of both spins, and are converged to about 5%, except beside narrow peaks and in dips. Those at the Fermi level are averaged over about 0.1 eV, so beside a steep edge they take in its tail.", "The rest of the states lies in shells that aren't named, such as most elements' outer s, or in no orbital, as between the atoms. Most metals' empty p shells aren't projected on, so their neighbours' counts and shares take in part of that weight."], "values": {"filled_shells": {"Ag 4d": {"electrons_per_atom": 9.7, "centre_eV": -4.26, "lower_mark_eV": -5.8, "upper_mark_eV": -2.8}, "S 3p": {"electrons_per_atom": 4.2, "centre_eV": -4.15, "lower_mark_eV": -8.2, "upper_mark_eV": -1.1}}, "states_at_the_fermi_level_per_eV_per_atom": 0.19, "mean_states_per_eV_per_atom_in_ranges_from_the_fermi_level": {"−1.5 to 0 eV": 0.37, "−0.3 to 0 eV": 0.24, "0 to 0.3 eV": 0.16, "0 to 1.5 eV": 0.14}, "shares_at_the_fermi_level_percent": {"S 3p": 83, "Ag 4d": 11, "the rest": 6}, "states_at_the_fermi_level_per_eV_per_atom_of_its_element": {"Ag 4d": 0.11, "S 3p": 0.2}}, "structure": {"cell": {"a": 9.271, "b": 3.885, "c": 7.974, "beta": 125.04}, "sites": [["Ag", "2a", 0, 0, 0], ["S", "4i", 0.3974, 0, 0.522], ["S", "4i", 0.4642, 0, 0.1717]], "relaxed_in": "r²SCAN+rVV10", "starting_structure": "a calculated one from the Alexandria database"}, "ground_state": {"method": "r²SCAN+rVV10", "program": "our DFT code", "energy_above_hull_meV_per_atom": 110, "magnetic_order": "none"}, "notes_on_the_results": {"notes": ["Within 1.5 eV of the Fermi level the density of states, per eV and atom and averaged over about 0.1 eV, is highest (0.65) at the lower end of that range. Within 1.5 eV of the Fermi level it is lowest (0.058) at +1.35 eV."]}, "run_times": {"this_property": ["Our DFT code, r²SCAN+rVV10 single point with density of states (5 atoms, 10×10×10 k-mesh, 19×19×19 k-mesh for the density of states): 25 s on 16 vCPUs (AMD EPYC)."]}}